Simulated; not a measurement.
{"formula": "Cs4CdCl6", "space_group": "R-3c", "property": "effective masses", "method": {"name": "r²SCAN+rVV10 without spin–orbit coupling or phonons, as the bare bands' conductivity masses, averaged over each edge's carriers at 300 K", "program": "The DFT code and BoltzTraP2 26.3.1", "known_error": "We have no test on bands as narrow as its holes', whose masses depend strongly on the functional, and whose real carriers often hop as small polarons, while in our tests the electrons' masses of 12 semiconductors were 8% off HSE06's."}, "notes": ["A carrier's mass is the harmonic mean over directions.", "The distance to the next band is the least at one k-point, among the states within 0.1 eV of the edge.", "Coordinates of k are in the reciprocal axes of the conventional cell.", "The remaining notes are on the crystal's structure and ground state.", "The gap of a halide in r²SCAN+rVV10 is typically 25 to 35% too narrow, by our tests."], "caution": "Some of these results are doubtful; see the notes after them.", "values": {"electron_mass_mₑ": 0.52, "electron_masses_by_direction_mₑ": {"in the ab plane": 0.53, "along c": 0.52}, "electron_density_of_states_mass_mₑ": 0.51, "effective_density_of_conduction_states_at_300_K_per_cm3": 9.1e+18, "conduction_bottom_at": "Γ", "distance_to_the_next_conduction_band_eV": 0.72, "hole_mass_mₑ": 12, "hole_masses_by_direction_mₑ": {"in the ab plane": 11, "along c": 16}, "hole_density_of_states_mass_mₑ": 22, "effective_density_of_valence_states_at_300_K_per_cm3": 2.5e+21, "valence_top_at": "near k = (0, 0.63, 0.3)", "distance_to_the_next_valence_band_eV": 0.0}, "structure": {"cell": {"a": 12.767, "c": 16.403}, "sites": [["Cs", "6a", 0, 0, 0.25], ["Cs", "18e", 0.3668, 0, 0.25], ["Cd", "6b", 0, 0, 0], ["Cl", "36f", 0.0217, 0.1807, 0.4061]], "relaxed_in": "r²SCAN+rVV10", "starting_structure": "a calculated one from the Alexandria database"}, "ground_state": {"method": "r²SCAN+rVV10", "program": "dft", "energy_above_hull_meV_per_atom": 6, "magnetic_order": "none"}, "notes_on_the_results": {"notes": ["HSE06 puts the valence top at zone-boundary point k = (0, 0.5, 1), so the holes' masses may differ from these."]}, "run_times": {"this_property": ["r²SCAN+rVV10 single point with band energies, 5 runs (22 atoms, 3×3×3 k-mesh): from 12 s (bands at 14 k-points) to 76 s (bands at 320 k-points) on 16 vCPUs (Intel Xeon), summing to 3.5 min.", "r²SCAN+rVV10 single point with band energies (22 atoms, 3×3×3 k-mesh, bands at 1 k-point): 14 s on 4 vCPUs (Intel Xeon).", "BoltzTraP2, band interpolation and Boltzmann transport (22 atoms, 18 bands, 293 irreducible k-points): 3 s on 4 vCPUs (AMD EPYC).", "Together these used 56 vCPU-minutes."]}}